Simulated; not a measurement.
{"formula": "Ga5Al", "space_group": "I4/mcm", "property": "orbital make-up of the electronic states", "method": {"name": "r²SCAN, with Löwdin's projections of the states", "program": "our DFT code", "known_error": "In our tests on 61 crystals, our DFT code and VASP agreed within 0.05 eV on a centre and 1 point on a share nine times in ten, but another choice of orbitals often changes a share by 10 to 60% of itself, and typically moves a centre by 0.1 eV, or by 0.3 for an early metal's d and 0.7 for a metal's p."}, "notes": ["Our DFT code projects the states on free atoms' orbitals, made orthogonal by Löwdin's method, and our own script averages over energy, so counts and shares are approximate.", "A shell's centre is the mean energy of the middle 80% of its filled states, over all its element's atoms, and its marks are the means around their 10% and 90% points. Its count includes its share of the bonds, so a formally empty shell has one too.", "Energies are from the Fermi level, and states are counted down to −17 eV. A shell may have gaps between its marks, so its centre is a mean and needn't be a level. Weight in a distant band can pull a mark far out, and the centre too.", "Densities of states are of both spins, and are converged to about 5%, except beside narrow peaks and in dips. Those at the Fermi level are averaged over about 0.1 eV, so beside a steep edge they take in its tail.", "The rest of the states lies in shells that aren't named, such as most elements' outer s, or in no orbital, as between the atoms."], "values": {"filled_shells": {"Ga 4s": {"electrons_per_atom": 1.2, "centre_eV": -5.45, "lower_mark_eV": -9.9, "upper_mark_eV": -1.1}, "Ga 4p": {"electrons_per_atom": 1.8, "centre_eV": -4.08, "lower_mark_eV": -9.1, "upper_mark_eV": -0.7}, "Al 3p": {"electrons_per_atom": 2.0, "centre_eV": -4.95, "lower_mark_eV": -9.4, "upper_mark_eV": -1.0}}, "states_at_the_fermi_level_per_eV_per_atom": 0.36, "mean_states_per_eV_per_atom_in_ranges_from_the_fermi_level": {"−1.5 to 0 eV": 0.36, "−0.3 to 0 eV": 0.39, "0 to 0.3 eV": 0.38, "0 to 1.5 eV": 0.4}, "shares_at_the_fermi_level_percent": {"Ga 4p": 61, "Ga 4s": 24, "Al 3p": 8, "the rest": 6}, "states_at_the_fermi_level_per_eV_per_atom_of_its_element": {"Ga 4s": 0.11, "Ga 4p": 0.27, "Al 3p": 0.18}}, "structure": {"cell": {"a": 6.345, "c": 10.919}, "sites": [["Ga", "4c", 0, 0, 0], ["Ga", "16l", 0.1464, 0.6464, 0.1317], ["Al", "4a", 0, 0, 0.25]], "relaxed_in": "r²SCAN", "starting_structure": "a calculated one from the Alexandria database"}, "ground_state": {"method": "r²SCAN", "program": "our DFT code", "energy_above_hull_meV_per_atom": 108, "magnetic_order": "none"}, "notes_on_the_results": {"notes": ["Within 1.5 eV of the Fermi level the density of states, per eV and atom and averaged over about 0.1 eV, is highest (0.45) at +1.45 eV. Within 1.5 eV of the Fermi level it is lowest (0.33) at +0.30 eV."]}, "run_times": {"this_property": ["Our DFT code, r²SCAN single point with density of states (12 atoms, 7×7×7 k-mesh, 12×12×12 k-mesh for the density of states): 19 s on 16 vCPUs (AMD EPYC)."]}}